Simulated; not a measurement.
{"series": "surface segregation, as the dopant changes (its sublattice: anion sites; crystal: InSb; face: (110); cover: none)", "what_changes": "the dopant", "about": "These values are gathered from the members' own records, and the series may have further members that aren't given here. A pair of members is compared in the methods that have both. The methods disagree on it if two put it in opposite orders, each by more than any stated margin, and it's otherwise too close to tell if one is within that margin. Signs are counted likewise. A percentage is null where the mean size is within the margin. Agreement between methods doesn't show that they're right.", "quantities": [{"quantity": "the segregation energy from a deep layer to the lowest site in the outermost layer of the atoms that it replaces, with any cover left in place, in eV", "methods_and_checks": ["Plane-wave PAW DFT on slabs in the DFT code, with no zero-point terms. The structures were relaxed with r²SCAN+rVV10, and any other method is a single point on those. This sort of step missed our check against measurements. Against 6 measured segregation enthalpies on Si(001) and Ge(001), r²SCAN+rVV10 was off by 0.29 eV on average (53% of their mean size), and too low in 4. On the same structures the error was 0.30 eV (53%) in HSE06-D3(BJ), 0.26 eV (47%) in rev-vdW-DF2, 0.28 eV (51%) in RPBE. Of 9 differences over 0.3 eV between those cases, r²SCAN+rVV10 had the right sign in 8, and was off by 0.39 eV (72%) on average. The references are all one laboratory's, from growth that may not have reached equilibrium, and no compound was checked. RPBE has no dispersion term, so can put a state that dispersion binds, as it does a large adsorbed molecule, far too high. The methods' agreement is therefore also counted without it. "], "members": [{"member": "As", "r²SCAN+rVV10": 0.11, "HSE06-D3(BJ)": 0.06, "rev-vdW-DF2": 0.13, "RPBE": 0.13, "ωB97M-V": 0.06}, {"member": "Bi", "r²SCAN+rVV10": -0.26, "HSE06-D3(BJ)": -0.27, "rev-vdW-DF2": -0.25, "RPBE": -0.27, "ωB97M-V": -0.3}, {"member": "C", "note": "The program warned of one of its states in HSE06-D3(BJ).", "r²SCAN+rVV10": 0.22, "HSE06-D3(BJ)": -0.09, "rev-vdW-DF2": 0.54, "RPBE": 0.42}, {"member": "N", "r²SCAN+rVV10": -0.19, "HSE06-D3(BJ)": -0.39, "rev-vdW-DF2": -0.04, "RPBE": -0.12}, {"member": "P", "r²SCAN+rVV10": 0.21, "HSE06-D3(BJ)": 0.14, "rev-vdW-DF2": 0.25, "RPBE": 0.24, "ωB97M-V": 0.15}, {"member": "S", "note": "On a finer k-mesh, r²SCAN+rVV10 gives -0.5 eV. The program warned of one of its states in HSE06-D3(BJ).", "r²SCAN+rVV10": -0.61, "HSE06-D3(BJ)": -0.78, "rev-vdW-DF2": -0.38, "RPBE": -0.41}, {"member": "Si", "note": "The program warned of one of its states in HSE06-D3(BJ).", "r²SCAN+rVV10": 0.34, "HSE06-D3(BJ)": 0.04, "rev-vdW-DF2": 0.56, "RPBE": 0.55}, {"member": "Te", "note": "Its own record lists a doubt. On a finer k-mesh, r²SCAN+rVV10 gives -0.53 eV. The program warned of one of its states in HSE06-D3(BJ).", "r²SCAN+rVV10": -0.68, "HSE06-D3(BJ)": -0.85, "rev-vdW-DF2": -0.38, "RPBE": -0.33}], "agreement": {"margin": 0.03, "all methods but RPBE": {"on_each_member's_sign": {"agree": 7, "disagree": 1}, "on_each_pair's_order": {"agree": 21, "disagree": 4, "too_close_to_tell": 3}}, "all methods": {"on_each_member's_sign": {"agree": 7, "disagree": 1}, "on_each_pair's_order": {"agree": 21, "disagree": 5, "too_close_to_tell": 2}}, "HSE06-D3(BJ) against r²SCAN+rVV10": {"on_each_member's_sign": {"agree": 7, "disagree": 1}, "on_each_pair's_order": {"agree": 23, "disagree": 3, "too_close_to_tell": 2}, "mean_difference": -0.16, "mean_absolute_difference_as_percent_of_the_mean_size": 48.9, "mean_absolute_difference_in_changes_between_members_as_percent_of_their_mean_size": 28.8}, "rev-vdW-DF2 against r²SCAN+rVV10": {"on_each_member's_sign": {"agree": 8, "disagree": 0}, "on_each_pair's_order": {"agree": 25, "disagree": 0, "too_close_to_tell": 3}, "mean_difference": 0.161, "mean_absolute_difference_as_percent_of_the_mean_size": 49.2, "mean_absolute_difference_in_changes_between_members_as_percent_of_their_mean_size": 32.4}, "ωB97M-V against r²SCAN+rVV10": {"on_each_member's_sign": {"agree": 3, "disagree": 0}, "on_each_pair's_order": {"agree": 3, "disagree": 0}, "mean_difference": -0.05, "mean_absolute_difference_as_percent_of_the_mean_size": 25.9, "mean_absolute_difference_in_changes_between_members_as_percent_of_their_mean_size": 4.3}, "RPBE against r²SCAN+rVV10": {"on_each_member's_sign": {"agree": 8, "disagree": 0}, "on_each_pair's_order": {"agree": 26, "disagree": 1, "too_close_to_tell": 1}, "mean_difference": 0.134, "mean_absolute_difference_as_percent_of_the_mean_size": 41.6, "mean_absolute_difference_in_changes_between_members_as_percent_of_their_mean_size": 31.6}}}, {"quantity": "the segregation energy from a deep layer to the lowest site in the second outermost layer of the atoms that it replaces, with any cover left in place, in eV", "methods_and_checks": ["Plane-wave PAW DFT on slabs in the DFT code, with no zero-point terms. The structures were relaxed with r²SCAN+rVV10, and any other method is a single point on those. This sort of step missed our check against measurements. Against 6 measured segregation enthalpies on Si(001) and Ge(001), r²SCAN+rVV10 was off by 0.29 eV on average (53% of their mean size), and too low in 4. On the same structures the error was 0.30 eV (53%) in HSE06-D3(BJ), 0.26 eV (47%) in rev-vdW-DF2, 0.28 eV (51%) in RPBE. Of 9 differences over 0.3 eV between those cases, r²SCAN+rVV10 had the right sign in 8, and was off by 0.39 eV (72%) on average. The references are all one laboratory's, from growth that may not have reached equilibrium, and no compound was checked. RPBE has no dispersion term, so can put a state that dispersion binds, as it does a large adsorbed molecule, far too high. The methods' agreement is therefore also counted without it. "], "members": [{"member": "As", "r²SCAN+rVV10": -0.03, "HSE06-D3(BJ)": -0.04, "rev-vdW-DF2": -0.01, "RPBE": 0.0, "ωB97M-V": -0.05}, {"member": "Bi", "r²SCAN+rVV10": -0.02, "HSE06-D3(BJ)": -0.01, "rev-vdW-DF2": -0.03, "RPBE": -0.03, "ωB97M-V": -0.01}, {"member": "C", "note": "The program warned of one of its states in HSE06-D3(BJ).", "r²SCAN+rVV10": -0.14, "HSE06-D3(BJ)": -0.19, "rev-vdW-DF2": -0.07, "RPBE": -0.09}, {"member": "N", "r²SCAN+rVV10": -0.36, "HSE06-D3(BJ)": -0.41, "rev-vdW-DF2": -0.28, "RPBE": -0.29}, {"member": "P", "r²SCAN+rVV10": -0.05, "HSE06-D3(BJ)": -0.08, "rev-vdW-DF2": -0.02, "RPBE": -0.02, "ωB97M-V": -0.08}, {"member": "S", "note": "On a finer k-mesh, r²SCAN+rVV10 gives -0.13 eV. The program warned of one of its states in HSE06-D3(BJ).", "r²SCAN+rVV10": -0.24, "HSE06-D3(BJ)": -0.28, "rev-vdW-DF2": -0.12, "RPBE": -0.16}, {"member": "Si", "note": "The program warned of one of its states in HSE06-D3(BJ).", "r²SCAN+rVV10": 0.02, "HSE06-D3(BJ)": -0.02, "rev-vdW-DF2": 0.06, "RPBE": 0.06}, {"member": "Te", "note": "Its own record lists a doubt. On a finer k-mesh, r²SCAN+rVV10 gives -0.13 eV. The program warned of one of its states in HSE06-D3(BJ).", "r²SCAN+rVV10": -0.28, "HSE06-D3(BJ)": -0.39, "rev-vdW-DF2": -0.07, "RPBE": -0.05}], "agreement": {"margin": 0.03, "all methods but RPBE": {"on_each_member's_sign": {"agree": 4, "disagree": 0, "too_close_to_tell": 4}, "on_each_pair's_order": {"agree": 20, "disagree": 1, "too_close_to_tell": 7}}, "all methods": {"on_each_member's_sign": {"agree": 4, "disagree": 0, "too_close_to_tell": 4}, "on_each_pair's_order": {"agree": 18, "disagree": 2, "too_close_to_tell": 8}}, "HSE06-D3(BJ) against r²SCAN+rVV10": {"on_each_member's_sign": {"agree": 5, "disagree": 0, "too_close_to_tell": 3}, "on_each_pair's_order": {"agree": 22, "disagree": 0, "too_close_to_tell": 6}, "mean_difference": -0.04, "mean_absolute_difference_as_percent_of_the_mean_size": 29.8, "mean_absolute_difference_in_changes_between_members_as_percent_of_their_mean_size": 23.5}, "rev-vdW-DF2 against r²SCAN+rVV10": {"on_each_member's_sign": {"agree": 4, "disagree": 0, "too_close_to_tell": 4}, "on_each_pair's_order": {"agree": 23, "disagree": 1, "too_close_to_tell": 4}, "mean_difference": 0.07, "mean_absolute_difference_as_percent_of_the_mean_size": 50.9, "mean_absolute_difference_in_changes_between_members_as_percent_of_their_mean_size": 47.4}, "ωB97M-V against r²SCAN+rVV10": {"on_each_member's_sign": {"agree": 1, "disagree": 0, "too_close_to_tell": 2}, "on_each_pair's_order": {"agree": 0, "disagree": 0, "too_close_to_tell": 3}, "mean_difference": -0.0133, "mean_absolute_difference_as_percent_of_the_mean_size": 60.0, "mean_absolute_difference_in_changes_between_members_as_percent_of_their_mean_size": null}, "RPBE against r²SCAN+rVV10": {"on_each_member's_sign": {"agree": 4, "disagree": 0, "too_close_to_tell": 4}, "on_each_pair's_order": {"agree": 21, "disagree": 2, "too_close_to_tell": 5}, "mean_difference": 0.065, "mean_absolute_difference_as_percent_of_the_mean_size": 47.4, "mean_absolute_difference_in_changes_between_members_as_percent_of_their_mean_size": 44.0}}}]}